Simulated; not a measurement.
{"subject": "A step of wet etching: the Si–Si bond of Si(OH)–Si at a corner of a ten-atom cage cut from silicon and capped with H, as on a (111) face, attacked in water by water, with 3 further water molecules", "context": "The cluster is a free molecule that stands for one site of silicon, with no lattice to hold it. The etchant is met in rinses and every aqueous bath. Clusters and etchants are crossed systematically, so this needn't be a workable etch, and one step's rate isn't a film's etch rate.", "cluster_smiles": "O[Si:1]12[SiH2][SiH]3[SiH2][SiH]([SiH2][SiH]([SiH2]3)[SiH2:2]1)[SiH2]2", "etchant_smiles": "[OH2:3]", "numbered_atoms": "1 is the centre, 2 leaves it, and 3 or an atom like it attacks. Protons on N, O, S and halogens are free to move, so the names are of the starting forms.", "total_charge": 0, "method": {"search": "A learned potential (OrbMol-v2), with a correction for the solvent that we fitted to DFT, searched at random for the complexes, intermediates and saddles, with protons passing directly or by way of the other molecules. It kept only paths on which the named etchant breaks the named bond, though a water may bind the centre too, and which leave the cluster's other bonds whole. So an attack by another of the molecules, on another bond or on a capping group may be faster. Most of that search ran on a quicker network that we taught to copy the potential, which then refined the lowest. All structures are closed shells, so no path by way of radicals, or of the solid's own electrons and holes, was searched.", "structures_and_vibrations": "B3LYP-D4 in PySCF, in a C-PCM continuum of water with SMD's radii (but at least 2 Å for metals), then converged the lowest candidates, followed each saddle downhill to both its ends by relaxations in short steps, and gave the vibrations, by differences of its forces. Its basis is def2-SVP on H to F, and def2-TZVP on heavier atoms without the main groups' f functions, with diffuse functions on N, chalcogens and halogens. Every structure, vibration and energy here is from DFT or beyond. ", "energies": "Final energies are single points by PySCF, in the def2-TZVPD basis with density fitting, in SMD's continuum of water at 25 °C, with SMD18's radii for Br and I and at least 2 Å for each metal. Elements past Kr have def2's scalar-relativistic core potentials, and there is no other relativity, no spin–orbit coupling and no counterpoise correction. The second continuum is C-PCM, with 1.2 times the van der Waals radii (1.32 Å for H, and at least 2.4 Å for metals) and no surface tensions. The values in a vacuum are on the same structures. There most ions with two or more negative charges don't bind their last electrons, which only the basis holds in. CCSD(T) is a composite estimate of its basis limit in a vacuum, with ωB97M-V's solvation energy added: Hartree–Fock in quadruple zeta, MP2's correlation extrapolated from triple and quadruple zeta (both by PySCF), and Psi4's DLPNO-CCSD(T) less its local MP2 in triple zeta, with its normal cut-offs, but for a tight one on pairs and looser ones on triples. The bases are jun-cc-pV(n+d)Z for H, B to F and Al to Cl, cc-pwCVnZ for the d block, and aug-cc-pwCVnZ less its highest diffuse shell for the heavier p block, with core potentials from Cu on. The d block's outer cores and the heavier p block's d shells are correlated, and other cores are frozen. On 14 small reactions of ours, the local approximation was 0.014 eV (0.6% of their mean size) from canonical CCSD(T) on average, and at most 0.04 eV (3%), and bound every complex a little too weakly.", "charges_and_bond_orders": "Charges, Wiberg's bond orders (both in intrinsic atomic orbitals) and frontier levels are ωB97M-V's in SMD. Atoms are numbered by their lines in that point's own structure, and angles are in degrees.", "free_energies": "A free energy adds to each method's energy the zero-point and thermal terms of a rigid rotor and harmonic oscillator, with Grimme's free-rotor entropy for soft modes, at 1 mol/L. Each state is the lowest arrangement that was found for it, with no symmetry number or entropy of conformers, so values are for one bond. Changes of conformer and of hydrogen bonds, the moves of protons away from an intermediate's centre or within the reactants' and products' complexes, and a metal's uptake of water are all taken to be fast.", "barriers_and_rates": "The barrier is the largest rise in free energy along the path, from the separate reactants, their complex, or any intermediate that is reached before that rise's top. B3LYP-D4, with estimated thermal terms, judges which minima off the path are so reached. But where such a minimum seemed deep enough to raise the barrier, and its way in lay within about 30 kJ/mol of that top, ωB97M-V at 25 °C settles it for all methods. Every method's barrier is along the path that is lowest by ωB97M-V, which needn't be its own lowest. Rates are Eyring's, with no tunnelling or recrossing. The continuum is that of pure water at 25 °C at every temperature, which is a rough stand-in for a hot or concentrated bath, and its own entropy is counted in the energy. Bringing molecules together costs a gas's entropy here, so a barrier from the separate reactants probably grows too fast with temperature, by roughly 15 kJ/mol in 100 K, and these rates give no reliable activation energy."}, "known_errors": "These calculations missed their check against measurements, in every method. On 31 measured rates of molecules in water, ωB97M-V's barriers are 13 kJ/mol (17%) off on average, which is over a hundredfold in rate. It orders 49 of 53 clearly different pairs of molecules' rates rightly, but its differences are about as far off as the measured ones are large. Against 19 etch rates of Si, Ge and their compounds, each taken as one site's barrier, it's 27 kJ/mol (30%) off, and orders only 16 of 21 clear pairs rightly, so it doesn't predict selectivities. Its 22 activation energies are 30 kJ/mol (51%) too low on average. No molecule tested an oxidation, fluoride's attack on Si, or any bond of Si or Ge but Si–O, and nothing tested HfO₂, ZrO₂, a low-k film or any III–V compound but AlN. For Si–Si and Si–H bonds, ωB97M-V's barriers are 4 kJ/mol (5%) off on average against five etch rates of silicon, in baths with no oxidant. In our own tests, three new searches in place of the one, with an earlier and less thorough way of following them up, moved 102 barriers by 4 kJ/mol (6%) on average, 13 of them by over 10, and by at most 26. Converging and vibrating the structures again in a triple-zeta basis on every atom moved 21 smaller cases' barriers by 1.2 kJ/mol (1.4%) on average, and by at most 4. The forces leave out the grid's response. Adding it, on a finer grid, moved 34 structures' free energies by 0.3 kJ/mol on average (0.4% of a typical barrier), and by at most 3.", "separate_reactants": {"about": "The zero of every level is the cluster alone at 1 mol/L, and the etchant together with its waters at 13.8 mol/L, which is pure water's 55.3 shared among such clusters, each in the continuum.", "cluster": {"centre": "Si2", "centre's_charge": 0.55, "centre's_neighbours": [{"atoms": "Si2–Si10", "group": "SiH₂(Si), which leaves", "length_ang": 2.346, "bond_order": 0.97, "charge": 0.21}, {"atoms": "Si2–O1", "group": "OH", "length_ang": 1.681, "bond_order": 0.74, "charge": -0.9, "hydrogen_bonds_accepted": 0, "angle_from_the_leaving_atom": 106}, {"atoms": "Si2–Si3", "group": "SiH₂(Si)", "length_ang": 2.354, "bond_order": 0.95, "charge": 0.19, "angle_from_the_leaving_atom": 109}, {"atoms": "Si2–Si11", "group": "SiH₂(Si)", "length_ang": 2.354, "bond_order": 0.95, "charge": 0.19, "angle_from_the_leaving_atom": 109}], "highest_filled_eV": -9.051, "lowest_empty_eV": 0.163}, "etchant_with_its_waters": {"molecules": "4 H₂O", "highest_filled_eV": -11.552}}, "mechanism": "associative: the centre takes a new group, and the bond breaks afterwards", "lowest_path_found": [{"point": "the reactants' complex", "molecules": "Si₁₀H₁₆O + 4 H₂O", "free_energy_at_25_C_kJ_per_mol": {"ωB97M-V": 15.1, "PBE0-D3(BJ)": 9.3, "r²SCAN-D4": 11.1, "LC-ωPBE-D3(BJ)": 13.2, "ωB97M-V in C-PCM": 16.5}, "energy_without_thermal_terms_by_ωB97M-V_kJ_per_mol": -33.3, "centre": "Si2", "centre's_charge": 0.54, "centre's_neighbours": [{"atoms": "Si2–Si10", "group": "SiH₂(Si), which leaves", "length_ang": 2.347, "bond_order": 0.97, "charge": 0.21}, {"atoms": "Si2–O1", "group": "OH", "length_ang": 1.675, "bond_order": 0.75, "charge": -0.88, "hydrogen_bonds_accepted": 1, "angle_from_the_leaving_atom": 107}, {"atoms": "Si2–Si3", "group": "SiH₂(Si)", "length_ang": 2.354, "bond_order": 0.95, "charge": 0.2, "angle_from_the_leaving_atom": 110}, {"atoms": "Si2–Si11", "group": "SiH₂(Si)", "length_ang": 2.355, "bond_order": 0.95, "charge": 0.18, "angle_from_the_leaving_atom": 109}]}, {"point": "saddle 1", "what": "Between the two ends of its descents, Si2–O14 forms and H36 moves from O14 to O13.", "unstable_mode_per_cm": "33, which isn't imaginary", "that_mode_mostly_changes": ["O14–H36"], "free_energy_at_25_C_kJ_per_mol": {"ωB97M-V": 97.0, "PBE0-D3(BJ)": 92.3, "r²SCAN-D4": 87.7, "LC-ωPBE-D3(BJ)": 106.8, "ωB97M-V in C-PCM": 106.5}, "energy_without_thermal_terms_by_ωB97M-V_kJ_per_mol": 48.1, "centre": "Si2", "centre's_charge": 0.87, "centre's_neighbours": [{"atoms": "Si2–Si10", "group": "SiH₂(Si), which leaves", "length_ang": 2.815, "bond_order": 0.51, "charge": -0.15}, {"atoms": "Si2–O1", "group": "OH", "length_ang": 1.708, "bond_order": 0.67, "charge": -0.86, "hydrogen_bonds_accepted": 1, "angle_from_the_leaving_atom": 87}, {"atoms": "Si2–Si3", "group": "SiH₂(Si)", "length_ang": 2.344, "bond_order": 0.93, "charge": 0.18, "angle_from_the_leaving_atom": 86}, {"atoms": "Si2–Si11", "group": "SiH₂(Si)", "length_ang": 2.344, "bond_order": 0.93, "charge": 0.17, "angle_from_the_leaving_atom": 85}, {"atoms": "Si2–O14", "group": "OH", "length_ang": 1.804, "bond_order": 0.5, "charge": -0.84, "hydrogen_bonds_accepted": 1, "angle_from_the_leaving_atom": 177}], "other_changing_bonds": [{"atoms": "O13–H36", "length_ang": 1.081, "bond_order": 0.56}, {"atoms": "O14–H36", "length_ang": 1.395, "bond_order": 0.27}]}, {"point": "intermediate 1", "what": "an adduct", "molecules": "Si₁₀H₁₇O₂⁻ + H₃O⁺ + 2 H₂O", "free_energy_at_25_C_kJ_per_mol": {"ωB97M-V": 87.6, "PBE0-D3(BJ)": 85.0, "r²SCAN-D4": 81.8, "LC-ωPBE-D3(BJ)": 99.7, "ωB97M-V in C-PCM": 96.0}, "energy_without_thermal_terms_by_ωB97M-V_kJ_per_mol": 39.3, "centre": "Si2", "centre's_charge": 0.9, "centre's_neighbours": [{"atoms": "Si2–Si10", "group": "SiH₂(Si), which leaves", "length_ang": 2.86, "bond_order": 0.46, "charge": -0.17}, {"atoms": "Si2–O1", "group": "OH", "length_ang": 1.708, "bond_order": 0.67, "charge": -0.86, "hydrogen_bonds_accepted": 1, "angle_from_the_leaving_atom": 86}, {"atoms": "Si2–Si3", "group": "SiH₂(Si)", "length_ang": 2.343, "bond_order": 0.93, "charge": 0.17, "angle_from_the_leaving_atom": 84}, {"atoms": "Si2–Si11", "group": "SiH₂(Si)", "length_ang": 2.34, "bond_order": 0.93, "charge": 0.18, "angle_from_the_leaving_atom": 83}, {"atoms": "Si2–O13", "group": "OH", "length_ang": 1.779, "bond_order": 0.53, "charge": -0.85, "hydrogen_bonds_accepted": 1, "angle_from_the_leaving_atom": 178}]}, {"point": "saddle 2", "what": "Between the two ends of its descents, Si2–Si10 breaks.", "unstable_mode_per_cm": "17i", "that_mode_mostly_changes": ["Si2–Si10"], "free_energy_at_25_C_kJ_per_mol": {"ωB97M-V": 99.6, "PBE0-D3(BJ)": 102.5, "r²SCAN-D4": 96.9, "LC-ωPBE-D3(BJ)": 119.5, "ωB97M-V in C-PCM": 109.6}, "energy_without_thermal_terms_by_ωB97M-V_kJ_per_mol": 53.3, "note": "By ωB97M-V, with the thermal terms, it lies under a neighbouring minimum, and so is no barrier from that side.", "centre": "Si2", "centre's_charge": 1.06, "centre's_neighbours": [{"atoms": "Si2–Si10", "group": "SiH₂(Si), which leaves", "length_ang": 3.842, "bond_order": 0.04, "charge": -0.32}, {"atoms": "Si2–O1", "group": "OH", "length_ang": 1.678, "bond_order": 0.75, "charge": -0.86, "hydrogen_bonds_accepted": 1, "angle_from_the_leaving_atom": 162}, {"atoms": "Si2–Si3", "group": "SiH₂(Si)", "length_ang": 2.362, "bond_order": 0.93, "charge": 0.16, "angle_from_the_leaving_atom": 82}, {"atoms": "Si2–Si11", "group": "SiH₂(Si)", "length_ang": 2.364, "bond_order": 0.93, "charge": 0.17, "angle_from_the_leaving_atom": 82}, {"atoms": "Si2–O13", "group": "OH", "length_ang": 1.684, "bond_order": 0.68, "charge": -0.87, "hydrogen_bonds_accepted": 1, "angle_from_the_leaving_atom": 58}]}, {"point": "intermediate 2", "what": "an intermediate with the bond broken and a new group on the centre", "molecules": "Si₁₀H₁₇O₂⁻ + H₃O⁺ + 2 H₂O", "free_energy_at_25_C_kJ_per_mol": {"ωB97M-V": 102.5, "PBE0-D3(BJ)": 101.2, "r²SCAN-D4": 92.6, "LC-ωPBE-D3(BJ)": 122.5, "ωB97M-V in C-PCM": 113.6}, "energy_without_thermal_terms_by_ωB97M-V_kJ_per_mol": 55.3, "centre": "Si2", "centre's_charge": 1.1, "centre's_neighbours": [{"atoms": "Si2–Si10", "group": "SiH₂(Si), which leaves", "length_ang": 4.135, "bond_order": 0, "charge": -0.28}, {"atoms": "Si2–O1", "group": "OH", "length_ang": 1.68, "bond_order": 0.72, "charge": -0.87, "hydrogen_bonds_accepted": 1, "angle_from_the_leaving_atom": 143}, {"atoms": "Si2–Si3", "group": "SiH₂(Si)", "length_ang": 2.362, "bond_order": 0.92, "charge": 0.16, "angle_from_the_leaving_atom": 95}, {"atoms": "Si2–Si11", "group": "SiH₂(Si)", "length_ang": 2.37, "bond_order": 0.91, "charge": 0.13, "angle_from_the_leaving_atom": 83}, {"atoms": "Si2–O14", "group": "OH", "length_ang": 1.664, "bond_order": 0.73, "charge": -0.88, "hydrogen_bonds_accepted": 1, "angle_from_the_leaving_atom": 45}]}, {"point": "saddle 3", "what": "Between the two ends of its descents, H34 moves from O14 to O13 and H35 moves from O13 to Si10.", "unstable_mode_per_cm": "889i", "that_mode_mostly_changes": ["O13–H35", "Si10–H35"], "free_energy_at_25_C_kJ_per_mol": {"ωB97M-V": 101.0, "PBE0-D3(BJ)": 96.1, "r²SCAN-D4": 83.4, "LC-ωPBE-D3(BJ)": 115.6, "ωB97M-V in C-PCM": 110.4}, "energy_without_thermal_terms_by_ωB97M-V_kJ_per_mol": 65.0, "note": "By ωB97M-V, with the thermal terms, it lies under a neighbouring minimum, and so is no barrier from that side.", "centre": "Si2", "centre's_charge": 1.09, "centre's_neighbours": [{"atoms": "Si2–Si10", "group": "SiH₂(Si), which leaves", "length_ang": 4.137, "bond_order": 0, "charge": -0.13}, {"atoms": "Si2–O1", "group": "OH", "length_ang": 1.683, "bond_order": 0.74, "charge": -0.87, "hydrogen_bonds_accepted": 1, "angle_from_the_leaving_atom": 146}, {"atoms": "Si2–Si3", "group": "SiH₂(Si)", "length_ang": 2.367, "bond_order": 0.91, "charge": 0.14, "angle_from_the_leaving_atom": 87}, {"atoms": "Si2–Si11", "group": "SiH₂(Si)", "length_ang": 2.362, "bond_order": 0.92, "charge": 0.16, "angle_from_the_leaving_atom": 95}, {"atoms": "Si2–O13", "group": "OH", "length_ang": 1.65, "bond_order": 0.76, "charge": -0.93, "hydrogen_bonds_accepted": 1, "angle_from_the_leaving_atom": 40}], "other_changing_bonds": [{"atoms": "Si10–H35", "length_ang": 1.885, "bond_order": 0.48}, {"atoms": "O13–H34", "length_ang": 1.474, "bond_order": 0.22}, {"atoms": "O13–H35", "length_ang": 1.187, "bond_order": 0.43}, {"atoms": "O14–H34", "length_ang": 1.05, "bond_order": 0.61}]}, {"point": "the products' complex", "molecules": "Si₁₀H₁₈O₂ + 3 H₂O", "free_energy_at_25_C_kJ_per_mol": {"ωB97M-V": -63.5, "PBE0-D3(BJ)": -39.9, "r²SCAN-D4": -55.0, "LC-ωPBE-D3(BJ)": -48.4, "ωB97M-V in C-PCM": -59.8}, "energy_without_thermal_terms_by_ωB97M-V_kJ_per_mol": -100.0, "centre": "Si2", "centre's_charge": 1.07, "centre's_neighbours": [{"atoms": "Si2–Si10", "group": "SiH₃(Si), which leaves", "length_ang": 5.539, "bond_order": 0, "charge": 0.42}, {"atoms": "Si2–O1", "group": "OH", "length_ang": 1.668, "bond_order": 0.73, "charge": -0.88, "hydrogen_bonds_accepted": 1}, {"atoms": "Si2–Si3", "group": "SiH₂(Si)", "length_ang": 2.351, "bond_order": 0.92, "charge": 0.16}, {"atoms": "Si2–Si11", "group": "SiH₂(Si)", "length_ang": 2.348, "bond_order": 0.93, "charge": 0.17}, {"atoms": "Si2–O15", "group": "OH", "length_ang": 1.653, "bond_order": 0.79, "charge": -0.92, "hydrogen_bonds_accepted": 0}], "imaginary_modes_counted_as_real_per_cm": ["28i"]}], "barrier": {"at_25_C_kJ_per_mol": {"ωB97M-V": 102.5, "PBE0-D3(BJ)": 102.5, "r²SCAN-D4": 96.9, "LC-ωPBE-D3(BJ)": 122.5, "ωB97M-V in C-PCM": 113.6}, "range_over_the_methods_kJ_per_mol": 25.6, "that_range_as_percent_of_ωB97M-V's_barrier": 25, "by_ωB97M-V_it_runs": "from the separate reactants to intermediate 2", "its_parts_by_ωB97M-V_kJ_per_mol": {"energy_in_a_vacuum": 82.4, "the_continuum": -27.2, "zero_point_energy": 0.9, "thermal_enthalpy": -0.7, "minus_T_times_entropy": 47.0}, "the_same_rise_by_the_structures'_B3LYP-D4_kJ_per_mol": 110.6}, "rates": [{"celsius": 25, "barrier_by_ωB97M-V_kJ_per_mol": 102.5, "log10_of_the_rate_per_second_in_pure_water": {"ωB97M-V": -5.2, "PBE0-D3(BJ)": -5.2, "r²SCAN-D4": -4.2, "LC-ωPBE-D3(BJ)": -8.7, "ωB97M-V in C-PCM": -7.1}}, {"celsius": 80, "barrier_by_ωB97M-V_kJ_per_mol": 111.9, "log10_of_the_rate_per_second_in_pure_water": {"ωB97M-V": -3.7, "PBE0-D3(BJ)": -3.7, "r²SCAN-D4": -2.9, "LC-ωPBE-D3(BJ)": -6.6, "ωB97M-V in C-PCM": -5.3}}, {"celsius": 160, "barrier_by_ωB97M-V_kJ_per_mol": 125.9, "log10_of_the_rate_per_second_in_pure_water": {"ωB97M-V": -2.2, "PBE0-D3(BJ)": -2.3, "r²SCAN-D4": -1.6, "LC-ωPBE-D3(BJ)": -4.6, "ωB97M-V in C-PCM": -3.6}}], "another_path": {"mechanism": "direct: no adduct of the new group was found to lie on the path", "points": ["the reactants' complex", {"point": "saddle 4", "what": "Between the two ends of its descents, Si2–O14 forms, Si2–Si10 breaks, H35 moves from O14 to O13 and H38 moves from O13 to O15.", "unstable_mode_per_cm": "557i", "that_mode_mostly_changes": ["O13–H38", "O15–H38"], "free_energy_at_25_C_kJ_per_mol": {"ωB97M-V": 96.7, "PBE0-D3(BJ)": 93.6, "r²SCAN-D4": 88.9, "LC-ωPBE-D3(BJ)": 108.9, "ωB97M-V in C-PCM": 105.2}, "energy_without_thermal_terms_by_ωB97M-V_kJ_per_mol": 54.4, "note": "By ωB97M-V, with the thermal terms, it lies under a neighbouring minimum, and so is no barrier from that side.", "centre": "Si2", "centre's_charge": 0.94, "centre's_neighbours": [{"atoms": "Si2–Si10", "group": "SiH₂(Si), which leaves", "length_ang": 2.958, "bond_order": 0.36, "charge": -0.2}, {"atoms": "Si2–O1", "group": "OH", "length_ang": 1.694, "bond_order": 0.69, "charge": -0.86, "hydrogen_bonds_accepted": 1, "angle_from_the_leaving_atom": 87}, {"atoms": "Si2–Si3", "group": "SiH₂(Si)", "length_ang": 2.337, "bond_order": 0.94, "charge": 0.17, "angle_from_the_leaving_atom": 80}, {"atoms": "Si2–Si11", "group": "SiH₂(Si)", "length_ang": 2.337, "bond_order": 0.94, "charge": 0.17, "angle_from_the_leaving_atom": 81}, {"atoms": "Si2–O14", "group": "OH", "length_ang": 1.758, "bond_order": 0.57, "charge": -0.87, "hydrogen_bonds_accepted": 1, "angle_from_the_leaving_atom": 175}], "other_changing_bonds": [{"atoms": "O13–H38", "length_ang": 1.219, "bond_order": 0.41}, {"atoms": "O14–H35", "length_ang": 1.596, "bond_order": 0.16}, {"atoms": "O15–H38", "length_ang": 1.201, "bond_order": 0.43}]}, "intermediate 2", "saddle 3", "the products' complex"], "barrier_at_25_C_kJ_per_mol": {"ωB97M-V": 102.5, "PBE0-D3(BJ)": 101.2, "r²SCAN-D4": 92.6, "LC-ωPBE-D3(BJ)": 122.5, "ωB97M-V in C-PCM": 113.6}}, "net_reaction": {"about": "That bond's reaction with the neutral reagent, between separate molecules in the continuum with no explicit water, each at 1 mol/L but for water, which is pure. Against eight measured equilibria, ωB97M-V's net reactions are 28 kJ/mol (109%) too favourable for the four in which HF replaces a borate's OH, and 6 (47%) off on average for the rest.", "smiles": "O + O[Si]12[SiH2][SiH]3[SiH2][SiH]([SiH2][SiH]([SiH2]3)[SiH2]1)[SiH2]2 >> O[Si]1(O)[SiH2][SiH]2[SiH2][SiH]([SiH3])[SiH2][SiH]([SiH2]2)[SiH2]1", "free_energy_at_25_C_kJ_per_mol": {"ωB97M-V": -58.8, "PBE0-D3(BJ)": -37.1, "r²SCAN-D4": -52.6, "LC-ωPBE-D3(BJ)": -41.7, "CCSD(T)": -49.3, "ωB97M-V in C-PCM": -61.9}, "energy_without_thermal_terms_by_ωB97M-V_kJ_per_mol": -76.6}, "other_saddles_or_held_points": {"about": "These are the structures' own B3LYP-D4 energies, with no thermal terms, above the reactants' complex. None is on the paths above.", "list": [{"between": ["intermediate 2", "an adduct"], "is_a_saddle": true, "energy_kJ_per_mol": 104.3, "changing_bonds_ang": ["Si–Si 2.91", "O–H 1.21", "O–H 1.20"]}, {"between": ["an adduct", "a side reaction's product"], "is_a_saddle": true, "energy_kJ_per_mol": 104.9, "changing_bonds_ang": ["Si–Si 2.89", "O–H 1.21", "O–H 1.21"]}, {"between": ["the reactants' complex", "an adduct"], "is_a_saddle": true, "energy_kJ_per_mol": 105.6, "changing_bonds_ang": ["Si–O 1.90"]}]}, "starts_in_the_search": 9237, "doubts": ["Some of these results are doubtful; see the notes after them."], "series": ["A bond at a corner of a ten-atom cage cut from silicon and capped with H, as on a (111) face, in which what changes is the centre's groups", "Si–Si bonds of a centre with OH in cages cut from silicon, in which what changes is the site", "M(OH)–M′ in a ten-atom cage, as on a (111) face, in which what changes is the elements", "Si(OH)–Si at a corner of a ten-atom cage cut from silicon and capped with H, as on a (111) face with each etchant"], "structures_ang": {"the separate cluster": ["O -0.204 -1.137 -3.693", "Si -0.153 -0.662 -2.081", "Si -1.852 0.890 -1.586", "Si -1.662 1.619 0.638", "Si -1.861 -0.221 2.080", "Si -0.174 -1.782 1.607", "Si 1.921 -0.771 1.915", "Si 2.133 1.068 0.473", "Si 0.438 2.621 0.945", "Si 1.940 0.347 -1.755", "Si -0.368 -2.497 -0.622", "H -1.012 -1.572 -4.009", "H -1.753 2.056 -2.509", "H -3.186 0.258 -1.796", "H -2.740 2.609 0.932", "H -3.199 -0.854 1.909", "H -1.745 0.231 3.494", "H -0.305 -2.957 2.518", "H 2.060 -0.318 3.327", "H 3.004 -1.756 1.640", "H 3.468 1.706 0.664", "H 0.571 3.803 0.047", "H 0.571 3.095 2.350", "H 3.023 -0.627 -2.067", "H 2.088 1.509 -2.676", "H 0.688 -3.506 -0.920", "H -1.691 -3.151 -0.827"], "the reactants' complex": ["O 0.146 0.815 2.354", "Si -0.271 0.655 0.740", "Si -0.242 2.743 -0.348", "Si -0.928 2.507 -2.581", "Si 0.542 1.056 -3.694", "Si 0.537 -1.036 -2.631", "Si -1.632 -1.930 -2.691", "Si -3.113 -0.489 -1.577", "Si -3.095 1.607 -2.634", "Si -2.439 -0.241 0.660", "Si 1.199 -0.797 -0.390", "O 3.860 -0.968 2.742", "O 2.669 1.461 2.805", "O 1.891 -2.821 3.121", "O -0.247 -1.354 3.986", "H 1.093 1.093 2.541", "H -1.147 3.692 0.360", "H 1.135 3.312 -0.302", "H -0.923 3.841 -3.250", "H 1.918 1.626 -3.686", "H 0.119 0.900 -5.114", "H 1.477 -1.958 -3.333", "H -1.646 -3.270 -2.040", "H -2.072 -2.103 -4.104", "H -4.492 -1.057 -1.614", "H -3.545 1.458 -4.046", "H -4.043 2.528 -1.946", "H -2.460 -1.564 1.347", "H -3.386 0.659 1.376", "H 2.590 -0.267 -0.327", "H 1.193 -2.137 0.262", "H 4.500 -1.096 3.458", "H 3.158 -1.653 2.896", "H 3.021 1.976 2.063", "H 3.150 0.592 2.773", "H 1.084 -2.334 3.427", "H 1.657 -3.161 2.244", "H -0.156 -0.548 3.422", "H -1.101 -1.738 3.734"], "saddle 1": ["O 0.211 -1.882 2.036", "Si -0.149 -0.382 1.302", "Si -2.351 0.393 1.519", "Si -3.021 1.845 -0.206", "Si -1.231 3.220 -0.836", "Si 0.463 1.933 -1.820", "Si -0.402 0.711 -3.625", "Si -2.026 -0.752 -2.785", "Si -3.780 0.618 -2.056", "Si -1.118 -1.848 -0.898", "Si 1.403 0.477 -0.230", "O 4.084 -2.513 0.195", "O 2.903 0.149 3.356", "O 0.550 0.525 2.696", "O 2.881 -2.229 2.633", "H 0.035 0.484 3.518", "H -3.285 -0.769 1.548", "H -2.562 1.121 2.812", "H -4.126 2.703 0.320", "H -0.696 3.937 0.358", "H -1.702 4.256 -1.799", "H 1.545 2.846 -2.296", "H 0.716 -0.040 -4.268", "H -0.952 1.641 -4.654", "H -2.522 -1.616 -3.902", "H -4.957 -0.195 -1.635", "H -4.252 1.549 -3.122", "H -2.209 -2.837 -0.539", "H -0.081 -2.764 -1.517", "H 2.522 1.219 0.432", "H 2.049 -0.650 -0.966", "H 4.977 -2.135 0.163", "H 3.569 -1.974 -0.428", "H 3.496 0.692 2.808", "H 3.015 -0.868 3.056", "H 1.885 0.376 3.071", "H -0.137 -2.663 1.580", "H 3.341 -2.341 1.762", "H 1.915 -2.239 2.416"], "intermediate 1": ["O -0.359 1.268 2.482", "Si -0.506 0.180 1.173", "Si -0.328 -2.096 1.699", "Si 0.462 -3.426 -0.073", "Si -0.324 -2.590 -2.117", "Si 0.619 -0.484 -2.535", "Si 2.959 -0.633 -2.470", "Si 3.571 -1.275 -0.303", "Si 2.807 -3.477 -0.075", "Si 2.352 0.085 1.191", "Si -0.189 1.072 -0.967", "O -3.836 3.246 -1.501", "O -2.281 0.304 1.148", "O -3.428 2.542 0.965", "O -1.478 3.742 2.119", "H 0.535 1.368 2.839", "H 0.576 -2.276 2.871", "H -1.650 -2.670 2.114", "H -0.075 -4.807 0.120", "H -1.811 -2.484 -2.085", "H 0.029 -3.532 -3.217", "H 0.180 -0.027 -3.889", "H 3.431 -1.592 -3.512", "H 3.530 0.701 -2.818", "H 5.066 -1.270 -0.201", "H 3.294 -4.367 -1.169", "H 3.268 -4.077 1.211", "H 3.017 1.432 0.997", "H 2.924 -0.322 2.535", "H 0.756 2.222 -0.894", "H -1.452 1.625 -1.553", "H -3.858 4.210 -1.621", "H -3.087 2.944 -2.042", "H -1.008 2.899 2.342", "H -2.738 -0.152 1.873", "H -2.723 3.142 1.405", "H -3.559 2.833 0.000", "H -1.695 4.155 2.970", "H -2.991 1.591 0.985"], "saddle 2": ["O 2.363 1.166 1.788", "Si 1.178 0.925 0.625", "Si 0.185 -1.115 1.284", "Si 0.116 -2.810 -0.340", "Si 2.012 -2.675 -1.711", "Si 1.914 -0.694 -2.959", "Si -0.082 -0.609 -4.192", "Si -1.986 -0.656 -2.823", "Si -1.832 -2.678 -1.642", "Si -2.084 1.218 -1.383", "Si 2.138 1.151 -1.522", "O 1.363 1.530 4.361", "O 0.084 2.181 0.872", "O -0.723 2.560 3.299", "O -2.772 1.028 3.613", "H 3.036 1.847 1.625", "H 0.968 -1.622 2.450", "H -1.192 -0.833 1.778", "H 0.134 -4.113 0.391", "H 2.052 -3.847 -2.632", "H 3.254 -2.710 -0.887", "H 3.076 -0.651 -3.897", "H -0.048 0.635 -5.018", "H -0.057 -1.752 -5.153", "H -3.131 -0.863 -3.775", "H -2.999 -2.851 -0.726", "H -1.839 -3.858 -2.558", "H -3.495 0.957 -0.870", "H -2.442 2.229 -2.464", "H 1.586 2.378 -2.162", "H 3.597 1.390 -1.306", "H 1.909 2.149 4.871", "H 1.857 1.368 3.523", "H -0.459 2.462 2.316", "H -0.678 2.048 0.216", "H -1.528 1.948 3.454", "H 0.077 2.180 3.824", "H -2.595 0.173 3.186", "H -2.960 0.812 4.541"], "intermediate 2": ["O 3.294 -0.182 -1.045", "Si 1.843 -0.214 -0.200", "Si 2.030 -1.540 1.745", "Si 0.010 -2.479 2.492", "Si -0.928 -3.635 0.679", "Si -1.666 -2.077 -0.910", "Si -3.347 -0.772 0.077", "Si -2.632 0.467 1.937", "Si -1.563 -1.001 3.429", "Si -1.163 2.198 1.301", "Si 0.164 -0.863 -1.743", "O -0.692 3.305 -2.203", "O 3.178 1.604 -3.226", "O 1.703 1.393 0.208", "O 1.827 3.149 -1.687", "H 3.683 -1.033 -1.305", "H 2.682 -0.731 2.812", "H 2.942 -2.677 1.423", "H 0.384 -3.468 3.549", "H 0.081 -4.559 0.088", "H -2.081 -4.460 1.138", "H -2.255 -2.810 -2.072", "H -3.906 0.144 -0.961", "H -4.445 -1.716 0.441", "H -3.903 0.850 2.641", "H -0.873 -0.224 4.503", "H -2.553 -1.878 4.124", "H -2.073 2.876 0.277", "H -1.409 3.142 2.463", "H -0.303 0.342 -2.486", "H 0.847 -1.746 -2.735", "H -1.124 3.141 -1.341", "H 4.046 1.946 -3.492", "H 3.361 0.919 -2.543", "H 0.792 1.662 0.633", "H 1.827 2.514 -0.886", "H -0.967 2.557 -2.759", "H 0.841 3.221 -1.963", "H 2.349 2.633 -2.405"], "saddle 3": ["O 2.468 1.395 1.967", "Si 1.445 0.916 0.720", "Si 0.747 -1.221 1.459", "Si 0.263 -2.798 -0.213", "Si 1.913 -2.730 -1.877", "Si 1.863 -0.625 -2.911", "Si -0.252 -0.251 -3.867", "Si -2.096 -0.539 -2.438", "Si -1.832 -2.539 -1.239", "Si -2.308 1.297 -0.978", "Si 2.594 0.965 -1.343", "O 1.004 1.678 4.358", "O 0.184 1.980 0.678", "O -0.970 2.451 2.869", "O -2.901 0.723 2.706", "H 2.991 2.204 1.841", "H 1.848 -1.797 2.285", "H -0.434 -1.059 2.356", "H 0.290 -4.141 0.442", "H 1.653 -3.799 -2.882", "H 3.261 -2.980 -1.292", "H 2.862 -0.612 -4.023", "H -0.268 1.126 -4.443", "H -0.340 -1.191 -5.024", "H -3.260 -0.783 -3.352", "H -2.893 -2.642 -0.193", "H -2.006 -3.719 -2.138", "H -3.503 0.854 -0.148", "H -2.961 2.322 -1.877", "H 2.511 2.340 -1.915", "H 4.036 0.677 -1.085", "H 1.375 2.353 4.948", "H 1.656 1.581 3.626", "H -0.488 2.311 1.946", "H -0.754 1.731 -0.004", "H -1.729 1.771 2.875", "H -0.277 2.176 3.564", "H -3.155 0.745 1.764", "H -2.536 -0.167 2.839"], "the products' complex": ["O 0.216 -0.212 0.971", "Si 1.837 -0.124 0.592", "Si 2.089 -1.596 -1.224", "Si 0.496 -1.007 -2.836", "Si 0.815 1.215 -3.517", "Si 0.749 2.664 -1.673", "Si -1.372 2.592 -0.657", "Si -2.635 0.627 -0.952", "Si -1.622 -1.294 -1.856", "Si -3.678 0.045 1.066", "Si 2.354 2.069 -0.067", "O -0.442 1.320 3.085", "O 2.215 -3.064 2.685", "O -0.395 -2.765 1.885", "O 2.773 -0.535 1.891", "H -0.082 0.363 1.727", "H 3.470 -1.473 -1.769", "H 1.881 -3.012 -0.807", "H 0.595 -1.905 -4.024", "H -0.253 1.600 -4.482", "H 2.124 1.343 -4.216", "H 0.991 4.060 -2.142", "H -1.220 2.872 0.797", "H -2.195 3.704 -1.214", "H -3.722 0.999 -1.908", "H -2.558 -1.814 -2.894", "H -1.529 -2.344 -0.805", "H -4.694 -1.019 0.835", "H -4.366 1.219 1.670", "H 3.726 2.131 -0.644", "H 2.285 3.021 1.077", "H 0.358 1.488 3.608", "H -0.723 2.199 2.781", "H 1.254 -3.072 2.447", "H 2.241 -3.199 3.644", "H -0.659 -3.311 1.128", "H -0.292 -1.858 1.514", "H 2.651 -1.459 2.242", "H -2.686 -0.468 2.042"], "saddle 4": ["O -1.030 -2.077 1.172", "Si 0.189 -0.961 0.802", "Si 0.985 -1.066 -1.394", "Si 1.847 0.975 -2.187", "Si 2.764 2.197 -0.409", "Si 1.071 2.854 1.073", "Si -0.571 4.064 -0.087", "Si -1.511 2.641 -1.692", "Si 0.194 2.256 -3.250", "Si -1.907 0.594 -0.591", "Si 0.185 0.954 2.140", "O -3.624 -1.411 1.606", "O 1.729 -4.369 0.780", "O 1.509 -1.879 1.512", "O -0.662 -4.559 0.531", "H -0.912 -3.597 0.754", "H -0.086 -1.541 -2.315", "H 2.097 -2.063 -1.524", "H 2.941 0.658 -3.155", "H 3.468 3.402 -0.936", "H 3.780 1.373 0.309", "H 1.678 3.717 2.132", "H 0.042 5.292 -0.674", "H -1.600 4.524 0.892", "H -2.635 3.362 -2.375", "H -0.314 1.492 -4.427", "H 0.799 3.513 -3.782", "H -3.090 0.984 0.284", "H -2.637 -0.199 -1.655", "H 1.008 0.744 3.378", "H -1.194 1.246 2.624", "H -3.771 -1.364 2.564", "H -3.740 -0.495 1.294", "H 2.061 -4.910 1.516", "H 1.756 -3.398 1.087", "H 1.526 -1.898 2.482", "H -1.970 -1.785 1.285", "H 0.534 -4.558 0.632", "H -0.909 -4.708 -0.398"]}, "notes_on_the_results": {"doubts": ["For saddle 1: the surface is so flat that the vibrations don't confirm it as a saddle.", "For saddle 2: the surface is so flat that the vibrations don't confirm it as a saddle."]}, "run_times": ["search by a learned potential (OrbMol-v2) plus a model of solvation (39 atoms): 825 s on 32 vCPUs (AMD EPYC).", "convergence of saddles, with the descents to their ends, by B3LYP-D4 in C-PCM water, in PySCF, 7 runs (39 atoms): 948 to 11,746 s each on 16 vCPUs (AMD EPYC, Intel Xeon).", "relaxation of the lowest candidates by B3LYP-D4 in C-PCM water, in PySCF, 7 runs (27 to 39 atoms): 78 to 1,830 s each on 16 vCPUs (AMD EPYC, Intel Xeon).", "vibrations by B3LYP-D4 in C-PCM water, in PySCF, 18 runs (27 to 39 atoms): 783 to 2,039 s each on 32 vCPUs (AMD EPYC, Intel Xeon).", "def2-TZVPD single points in PySCF, in four functionals in SMD water, and in ωB97M-V also in C-PCM and a vacuum, 11 runs (39 atoms): 614 to 1,192 s each on 16 vCPUs (AMD EPYC, Intel Xeon).", "search by a learned potential (OrbMol-v2) plus a model of solvation, 3 runs (12 to 30 atoms): 60 to 287 s each on 16 vCPUs (AMD EPYC, Intel Xeon).", "relaxation of the lowest candidates by B3LYP-D4 in C-PCM water, in PySCF, 2 runs (3 to 12 atoms): 17 to 133 s each on 4 vCPUs (AMD EPYC).", "vibrations by B3LYP-D4 in C-PCM water, in PySCF, 2 runs (3 to 12 atoms): 7 to 235 s each on 4 vCPUs (AMD EPYC, Intel Xeon).", "search by a learned potential (OrbMol-v2) plus a model of solvation (3 atoms): 10 s on 4 vCPUs (AMD EPYC).", "def2-TZVPD single points in PySCF, in four functionals in SMD water, and in ωB97M-V also in C-PCM and a vacuum, 2 runs (27 to 30 atoms): 598 to 897 s each on 8 vCPUs (AMD EPYC).", "def2-TZVPD single points in PySCF, in four functionals in SMD water, and in ωB97M-V also in C-PCM and a vacuum, 2 runs (3 to 12 atoms): 18 to 81 s each on 4 vCPUs (AMD EPYC)."]}